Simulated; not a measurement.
{"formula": "ZnSnSb2", "space_group": "I-42d", "property": "point defect", "of": {"defect": "Nb on Sn's site"}, "method": {"name": "r²SCAN+rVV10 supercell at one k-point, searched from several starting structures in PBEsol, corrected for its size, and set against HSE06's band edges", "program": "VASP 6.6.1, with our DFT code for the band edges and the permittivity, and pydefect 0.10.1 for the correction", "known_error": "Twenty donors' levels were 0.15 eV from measured ones on average, but the seven deeper than 0.1 eV were 0.4 off and the worst 1.4; formation energies were 0.5 eV off for Schottky and Frenkel pairs, nearly all in halides, and a like calculation of neutral oxygen vacancies was 0.8 eV off."}, "notes": ["Where Nb has a partly filled d or f shell, its levels are less sure, since r²SCAN misplaces such a shell.", "The remaining notes are on the crystal's structure and ground state.", "With spin–orbit coupling a gap in r²SCAN+rVV10 is usually too narrow, so it needn't be nearer the real one than the gap without."], "caution": "Some of these results are doubtful; see the notes after them.", "structure": {"cell": {"a": 6.277, "c": 12.607}, "sites": [["Zn", "4a", 0, 0, 0], ["Sn", "4b", 0, 0, 0.5], ["Sb", "8d", 0.2234, 0.25, 0.125]], "relaxed_in": "r²SCAN+rVV10", "starting_structure": "a calculated one from the Materials Project"}, "values": {"host_band_gap_eV": 0.57, "stable_charges": [0, -1], "transition_levels": [{"charges": "0/-1", "above_valence_band_eV": 0.2, "below_conduction_band_eV": 0.37}], "formation_energy_with_fermi_level_at_valence_band_top_eV": {"+1": 2.6, "0": 2.38, "-1": 2.58, "-2": 3.81}, "formation_energy_with_fermi_level_in_mid_gap_eV": 2.3, "growth_for_these_energies": {"favours_the_defect": "most", "chemical_potentials_from_elements_at_0_K_eV": {"Nb": -0.82, "Sn": -0.12}, "in_equilibrium_with": ["solid NbSb₂ from the Materials Project", "solid NbZn₁₆ from the Materials Project", "solid ZnSb from the Materials Project"]}, "unpaired_electrons": {"0": 1, "-1": 2}, "capture_of_a_carrier": {"charge_before": 0, "captures": "electron", "zero_phonon_line_eV": 0.37, "relaxation_energy_eV": 0.07, "mean_phonon_energy_meV": null, "huang_rhys_factor": null, "classical_barrier_to_nonradiative_capture_eV": null, "emission_peak_if_radiative_eV": 0.3, "emission_width_at_300_K_eV": 0.14}}, "ground_state": {"method": "r²SCAN+rVV10", "program": "our DFT code", "energy_above_hull_meV_per_atom": 0, "magnetic_order": "none"}, "notes_on_the_results": {"notes": ["Charges from +1 to −3 were calculated, in a supercell of 48 atoms whose images lie 11.8 Å apart. There, at one mean-value k-point, away from Γ, VASP relaxed 17 defect structures with PBEsol, and then, with r²SCAN+rVV10, the best at each charge that the defect held. A relaxation stops, often at its first step in the second functional, once it is predicted to gain under 4 meV more in the first or 8 meV in the second, and that gain is counted. One that runs out of steps may have up to 50 meV left. The size correction (after Kumagai and Oba) uses a static permittivity of 15.2 to 15.4 by axis, from our DFT code's perturbation theory with r²SCAN. That functional gives this crystal a direct gap of only 0.26 eV, so the permittivity is a rough one, from a coarse k-mesh that avoids the points of high symmetry.", "Aligned by the mean electrostatic potential, HSE06's valence-band top lies 0.15 eV below r²SCAN+rVV10's, and its conduction-band bottom 0.19 eV above r²SCAN+rVV10's, whose gap is 0.24 eV with the supercell's settings. Spin–orbit coupling is left out, and may narrow that gap by up to a few tenths of an eV. Unless it is said below, a deep level stays put while those edges move, so its depth changes by that edge's shift.", "No positive state was found to be stable in the gap (though the crossing (+1/0) lies only 0.22 eV inside the valence band).", "At a charge of 0, with one unpaired electron and 79% of the atoms' spin on one Nb, it has 4 Sb at 2.74 Å, where Sn had 4 Sb at 2.82 Å. At a charge of −1, with two unpaired electrons and 83% of the atoms' spin on one Nb, it has 4 Sb at 2.76 Å, where Sn had 4 Sb at 2.82 Å.", "At a charge of 0 the defect can capture an electron from the conduction-band bottom, which frees 0.37 eV. The atoms then move, by 1.7 amu^½ Å in mass-weighted distance, and give 0.07 eV to phonons, so the emission peaks at 0.30 eV. Of that relaxation, 0.02 eV is the correction for the cell's size, mostly for the ions' polarisation beyond it. The motion and its forces are only those within the cell. They relax too little within the cell for the phonons' energy to be told from noise, but by a classical estimate the band is 0.14 eV wide at half its height at 300 K. As it came, that energy is 19 meV, for a Huang–Rhys factor of 3.8, which is only for information. The two states' parabolas cross 0.32 eV up, which is the classical barrier to capture without light. Any error in HSE06's gap passes into these energies. With so little relaxation the barrier can't be told from noise either. In our tests in GaN, this method's emission peaks were 0.15 to 0.9 eV too low.", "These numbers aren't settled, and are only for information. With the Fermi level at the valence-band top, the formation energy came out at 5.00 eV at a charge of −3.", "At a charge of −2, where it isn't stable, the last carriers may be the band's own, which only so small a cell holds near the defect. Each charge's spin was chosen in PBEsol, at a k-point that splits degenerate levels, so a higher one may be the true one. Only the nearest neighbours are listed, so longer bonds may be left out.", "The remaining notes are on the crystal's structure and ground state.", "In r²SCAN+rVV10, a gap as narrow as this crystal's is often half the real one, or less."]}, "run_times": {"this_property": ["Our DFT code, r²SCAN single point, 2 runs (8 atoms): 7 s (36 k-points) and 10 s (147 k-points) on 4 vCPUs (AMD EPYC).", "Our DFT code, r²SCAN single point with band energies, 5 runs (8 atoms): from 10 s (75 k-points, bands at 4 k-points) to 23 s (5×5×5 k-mesh, bands at 61 k-points) on 4 vCPUs (AMD EPYC), summing to 68 s.", "Our DFT code, HSE06 single point with band energies, 2 runs (8 atoms, 75 k-points, bands at 3 k-points): 73 s to 1.9 min each on 16 vCPUs (AMD EPYC).", "Our DFT code, r²SCAN DFPT permittivity and Born charges with their ground state (8 atoms, 32 k-points): 4.1 min on 4 vCPUs (AMD EPYC).", "Our DFT code, r²SCAN DFPT Γ-point phonons with their ground state (8 atoms, 32 k-points): 21 min on 4 vCPUs (AMD EPYC).", "pydefect, finite-size charge corrections, 21 runs: 2 to 3 s each on 4 vCPUs (Intel Xeon), summing to 45 s.", "Its runs, timed or not, include those on the perfect crystal, and any on an element, but not those behind its hull of competing phases."]}}